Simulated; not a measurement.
{"formula": "KCeMnTe3", "space_group": "Cmcm", "property": "effective masses", "method": {"name": "r²SCAN+rVV10 without spin–orbit coupling or phonons, as the bare bands' conductivity masses, averaged over each edge's carriers at 300 K", "program": "The DFT code and BoltzTraP2 26.3.1"}, "notes": ["A carrier's mass is the harmonic mean over directions.", "The distance to the next band is the least at one k-point, among the states within 0.1 eV of the edge.", "The masses are averaged over magnetic domains.", "Spin–orbit coupling on its heavy atoms can change the masses markedly.", "The moments are held in their order, which a real crystal may have lost at 300 K. Another order, even of nearly the same energy, can halve or double a heavy mass.", "Values are capped at 50 mₑ. A heavier mass is only rough, and the interpolation's noise can make it far too light.", "The remaining notes are on the crystal's structure and ground state.", "r²SCAN leaves the 4f electron of trivalent Ce at the Fermi level, which can make an insulator a metal. A partly filled 4f shell has several states in r²SCAN, and a calculation can end in one that is up to 0.1 eV per atom above the lowest.", "r²SCAN+rVV10 can choose the wrong magnetic order, or give one to a crystal that really has none."], "caution": "Some of these results are doubtful; see the notes after them.", "values": {"electron_mass_mₑ": 28, "electron_masses_by_direction_mₑ": {"along c": 12, "along a": "over 50", "along b": "over 50"}, "electron_density_of_states_mass_mₑ": 19, "effective_density_of_conduction_states_at_300_K_per_cm3": 2.1e+21, "distance_to_the_next_conduction_band_of_its_spin_eV": 0.0, "hole_mass_mₑ": "over 50", "hole_masses_by_direction_mₑ": {"along c": "over 50", "along b": "over 50", "along a": "over 50"}, "hole_density_of_states_mass_mₑ": 28, "effective_density_of_valence_states_at_300_K_per_cm3": 3.7e+21, "distance_to_the_next_valence_band_of_its_spin_eV": 0.0}, "structure": {"cell": {"a": 4.538, "b": 15.238, "c": 12.098}, "sites": [["K", "4c", 0, 0.2508, 0.25], ["Ce", "4a", 0, 0, 0], ["Mn", "4c", 0, 0.5354, 0.25], ["Te", "4c", 0, 0.9297, 0.25], ["Te", "8f", 0, 0.3632, 0.5673]], "relaxed_in": "r²SCAN+rVV10", "starting_structure": "a calculated one from the Open Quantum Materials Database"}, "ground_state": {"method": "r²SCAN+rVV10", "program": "dft", "energy_above_hull_meV_per_atom": 11, "magnetic_order": "antiferromagnetic"}, "notes_on_the_results": {"notes": ["Electrons: 12.1 mₑ along c, 79 along a and 100 along b, with a harmonic mean of 28.4. Their density-of-states mass, with all bands and valleys, is 19.0 mₑ. At the edge's own wavevector, the next band of its spin lies 0.07 eV higher. Among the states within 0.1 eV of the edge, that vertical distance falls to zero.", "Holes: 920 mₑ along c, 1600 along b and 2000 along a, with a harmonic mean of 1300. Their density-of-states mass, with all bands and valleys, is 27.8 mₑ. At the edge's own wavevector, the next band of its spin lies 0.01 eV lower. Among the states within 0.1 eV of the edge, that vertical distance falls to zero.", "HSE06 puts a band edge in another valley, so the masses may differ from these.", "The gap of these bands, 0.98 eV, is well under HSE06's, 2.31, but HSE06 can overstate the gaps of such compounds, so either may be the nearer.", "The conduction band may be cerium's 4f, which r²SCAN misplaces.", "The magnetic cell is twice as large as the crystal's primitive cell. That folds the bands, so the next band can be the same one, brought from another wavevector.", "The interpolation failed our checks on a uniform k-mesh of 72 points, so these masses are from one of 180, with any finer points near the band edges.", "A check of the slopes at some points suggests that the interpolation makes the electrons about 7% too light.", "The remaining notes are on the crystal's structure and ground state.", "Beside the open 4f shell of trivalent Ce, the gap in r²SCAN+rVV10 usually opens at the 4f levels, and one of this size was typically a third of HSE06's in our tests."], "on_the_method": {"known_error": "We have no test on magnets or on bands as narrow as its electrons' and holes', whose masses depend strongly on the functional, and whose real carriers often hop as small polarons."}}, "run_times": {"this_property": ["r²SCAN+rVV10 single point with band energies, 14 runs (24 atoms, 48 k-points, spin-polarised): from 3.4 min (bands at 26 k-points) to 39 min (bands at 320 k-points) on 16 vCPUs, summing to 3.9 h.", "BoltzTraP2, band interpolation and Boltzmann transport (24 atoms, 28 bands, 208 irreducible k-points): 9 s on 4 vCPUs (AMD EPYC).", "BoltzTraP2, band interpolation and Boltzmann transport (24 atoms, 28 bands, 994 irreducible k-points): 34 s on 32 vCPUs (AMD EPYC).", "Together these used 63 vCPU-hours."]}}